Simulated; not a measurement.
{"formula": "SrCo2Ge2", "space_group": "I4/mmm", "property": "phonon spectrum", "method": {"name": "harmonic phonons by finite displacements in r²SCAN", "program": "The DFT code for the forces and phonopy 4.13 for the interpolation, with our own scripts for the force constants and sums", "known_error": "In our tests on crystals that r²SCAN makes magnetic metals, the highest optical frequency at Γ, without any longitudinal shift, was typically 4% from the measured one and at worst 19% (12 crystals), but it gave a stable ferromagnet (hcp Co) a large imaginary mode in two programs."}, "notes": ["The force constants are from frozen waves at 8 distinct wavevectors, on a superlattice that is at least 11 Å across.", "Its magnetic state has less symmetry than its space group, as has any distortion that comes with it, which can split modes, and where it makes two kinds of one named point, the softer is listed.", "The electrons are smeared by 0.15 eV, which weakens any anomaly that comes from the Fermi surface.", "The sums over the modes are given whether or not the crystal survives to each temperature, and leave out anharmonicity, thermal expansion, the electrons' part and the spins' part.", "The k-points can move a metal's low modes far: in our tests a denser mesh raised one by half in one metal, and made a large imaginary one real in another.", "The spectrum is that of this magnetic state, and weak moments that the real metal lacks could hide an instability.", "An instability that the Fermi surface causes between the calculated wavevectors could be missed, as could a weak one to a uniform strain.", "The Debye temperature is that of a Debye spectrum with the same mean frequency, and can lie far from the usual one, which rests on the sound waves.", "The dispersion's lines are in the reciprocal axes of the conventional cell, and run from Γ up to the wave that doubles the primitive cell. A point with * is interpolated, which is least sure for the lowest branches, and can make a real mode imaginary. The moments make some equivalent directions unlike. Each line is only one of those, and its indices don't say which.", "Wavevectors q are in the reciprocal axes of the conventional cell.", "The remaining notes are on the crystal's structure and ground state.", "r²SCAN can give a metal moments that are too large, or that the real one lacks, and can choose the wrong order."], "caution": "The crystal's structure or ground state is in some doubt; see the notes after the results.", "values": {"has_imaginary_modes": false, "highest_frequency_cm-1": 272, "optical_frequencies_at_gamma_cm-1": [109, 134, 135, 139, 140, 172, 200, 243, 261, 261, 266, 271], "frequencies_at_zone_boundary_cm-1": {"q = (1/2, 0, 1/2)": [74, 91, 101, 102, 115, 121, 152, 164, 174, 217, 219, 244, 247, 263, 265], "q = (0, 0, 1)": [78, 80, 84, 90, 95, 129, 132, 141, 178, 200, 244, 260, 260, 266, 272], "q = (1/2, 1/2, 0)": [93, 111, 113, 124, 128, 145, 150, 201, 202, 208, 209, 246, 246, 249, 259]}, "dispersion_cm-1": {"(ζ, 0, 0)": {"ζ = 0": [0, 0, 0, 109, 134, 135, 139, 140, 172, 200, 243, 261, 261, 266, 271], "ζ = 1/4*": [53, 60, 92, 107, 118, 128, 132, 147, 182, 195, 242, 252, 255, 262, 268], "ζ = 1/2*": [71, 92, 97, 107, 118, 120, 147, 167, 173, 216, 220, 245, 246, 263, 265], "ζ = 3/4*": [54, 89, 94, 94, 121, 133, 138, 146, 178, 195, 244, 250, 256, 262, 269], "ζ = 1": [78, 80, 84, 90, 95, 129, 132, 141, 178, 200, 244, 260, 260, 266, 272]}, "(ζ, ζ, 0)": {"ζ = 0": [0, 0, 0, 109, 134, 135, 139, 140, 172, 200, 243, 261, 261, 266, 271], "ζ = 1/8*": [42, 46, 62, 113, 127, 135, 138, 140, 175, 197, 242, 257, 261, 261, 267], "ζ = 1/4*": [77, 84, 97, 123, 125, 127, 146, 159, 175, 194, 239, 241, 259, 259, 262], "ζ = 3/8*": [93, 98, 106, 120, 138, 141, 150, 184, 187, 201, 222, 242, 253, 253, 260], "ζ = 1/2": [93, 111, 113, 124, 128, 145, 150, 201, 202, 208, 209, 246, 246, 249, 259]}, "(0, 0, ζ)": {"ζ = 0": [0, 0, 0, 109, 134, 135, 139, 140, 172, 200, 243, 261, 261, 266, 271], "ζ = 1/4*": [24, 25, 31, 109, 127, 138, 138, 139, 174, 200, 243, 261, 261, 266, 271], "ζ = 1/2*": [47, 49, 56, 106, 117, 134, 135, 141, 176, 200, 244, 260, 260, 266, 272], "ζ = 3/4*": [68, 70, 73, 99, 105, 130, 133, 141, 177, 200, 244, 260, 260, 266, 272], "ζ = 1": [78, 80, 84, 90, 95, 129, 132, 141, 178, 200, 244, 260, 260, 266, 272]}}, "density_of_states": {"bin_width_cm-1": 20, "percent_of_modes": [0, 0, 2, 5, 9, 11, 15, 8, 6, 7, 4, 3, 18, 11]}, "mean_frequency_cm-1": 171, "mean_frequency_by_element_cm-1": {"Sr": 125, "Co": 192, "Ge": 172}, "debye_temperature_of_the_mean_frequency_K": 327, "widest_gap_cm-1": 0, "zero_point_energy_meV_per_atom": 31.7, "vibrational_free_energy_meV_per_atom": {"50 K": 31, "100 K": 28, "200 K": 10, "298 K": -19, "600 K": -151, "1000 K": -385}, "vibrational_entropy_J_per_K_mol_atoms": {"50 K": 2.9, "100 K": 10.6, "200 K": 23.7, "298 K": 32.8, "600 K": 49.6, "1000 K": 62.2}, "isochoric_heat_capacity_J_per_K_mol_atoms": {"50 K": 6.7, "100 K": 15.5, "200 K": 21.7, "298 K": 23.4, "600 K": 24.5, "1000 K": 24.8}, "isochoric_specific_heat_at_298_K_J_per_g_K": 0.334, "mean_on_site_force_constant_N_per_m": {"Sr": 85, "Co": 143, "Ge": 148}, "rms_displacement_along_one_axis_at_298_K_Å": {"Sr": 0.084, "Co": 0.082, "Ge": 0.084}, "rms_displacement_along_one_axis_at_0_K_Å": {"Sr": 0.041, "Co": 0.042, "Ge": 0.041}, "rms_displacement_by_axis_at_298_K_Å": {"Sr": {"c": 0.085, "perpendicular to c": 0.083}, "Co": {"c": 0.084, "perpendicular to c": 0.081}, "Ge": {"c": 0.098, "perpendicular to c": 0.075}}}, "structure": {"cell": {"a": 4.095, "c": 10.686}, "sites": [["Sr", "2a", 0, 0, 0], ["Co", "4d", 0, 0.5, 0.25], ["Ge", "4e", 0, 0, 0.3599]], "relaxed_in": "r²SCAN", "starting_structure": "a calculated one from the Materials Project"}, "ground_state": {"method": "r²SCAN", "program": "dft", "energy_above_hull_meV_per_atom": 0, "magnetic_order": "antiferromagnetic"}, "notes_on_the_results": {"notes": ["The zone's boundary is listed only where a wave doubles the cell. The softest mode there has 56% of its kinetic energy on Ge, 24% on Co and 20% on Sr. Ge moves furthest.", "The spectrum has no gap wider than 6 cm⁻¹.", "The forces are those of its calculated antiferromagnetic order at 0 K.", "The remaining notes are on the crystal's structure and ground state.", "In its magnetic order, a distortion strains the crystal by up to 0.3%, which is averaged out in the structure that is given."]}, "run_times": {"this_property": ["r²SCAN single point, 36 runs (spin-polarised): from 51 s (10 atoms, 576 k-points) to 8.9 min (20 atoms, 288 k-points) on 16 vCPUs (Intel Xeon), summing to 3.1 h.", "phonopy, phonon spectrum and thermal properties from given force constants (5 atoms): 3 s on 4 vCPUs (Intel Xeon).", "phonopy, phonon density of states from given force constants (5 atoms): 2 s on 4 vCPUs (Intel Xeon).", "phonopy, phonon dispersion from given force constants (5 atoms): 3 s on 4 vCPUs (Intel Xeon).", "Together these used 50 vCPU-hours."]}}